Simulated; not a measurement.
{"fragment": "Al(CH3CH(CH2)CH3)(CH3)", "formula": "AlC5H12", "abbreviations": {"CH3CH(CH2)CH3": "isobutyl, C4H9"}, "face": "Al₃Ta(110)", "about": "Part of a network of reactions for the thermal atomic layer deposition of Al3Ta on itself. The slab was cut from the crystal at rev-vdW-DF2's lattice (a = 3.846, c = 8.550 Å), and is 8.1 Å thick, with its lowest 57% of atoms held and Al outermost. In rev-vdW-DF2 it had the lowest surface energy of 23 endings of 9 low-index faces that aren't polar, each in its smallest cell, at chemical potentials midway between those of the film's equilibria with its two neighbouring solids. In rev-vdW-DF2's tests of this slab with Cl, CO and an adatom, a finer k-mesh than the energies' moved an energy of adsorption by up to 0.01 eV (0.7%), a wider cell (where the site was the same) by 0.01 eV (0.6%), and more held layers by 0.04 eV (2.3%), where the percentages are of those energies' mean size.", "method": "Plane-wave PAW DFT. rev-vdW-DF2 made the structures and vibrations, from starts that learned potentials proposed, and r²SCAN+rVV10, optB88-vdW and RPBE are single points on those structures. optB88-vdW is close kin to rev-vdW-DF2, so their agreement shows little, and RPBE has no dispersion, so it binds large fragments too weakly. A star marks what is adsorbed. Each fragment is alone in its cell on a clean face, where a film that grows is crowded and rough. Energies are electronic, with no zero-point energy unless they say so. The slab is Al66Ta18, with its lowest 48 atoms held, in a cell of 1.40 nm² by 27.5 Å, with a dipole correction. Its k-mesh is 2×2 shifted for structures and 3×3 for energies, which are extrapolated from a Gaussian smearing of 0.2 eV. Each energy had a search for lower electronic states. rev-vdW-DF2's also tested for a magnet, and the other methods have spin only where it found one. Free molecules and solids were relaxed in rev-vdW-DF2 too, in cells and meshes of their own, and each method has one cutoff for them and the slab. Atoms count as bonded within 1.22 times the sum of their covalent radii plus 0.1 Å, and hollows of different stacking aren't told apart. Wavenumbers are with the slab held still, so by the reduced mass the stretch of a bond to one of its atoms is too low, by up to about half where that atom is much the lighter.", "search": "The learned potential PET-MAD relaxed 112 starts, which were made by docking it at random sites. It then tried 96 changes to the lowest. Another learned potential relaxed 144 more starts. DFT relaxed 5 of the proposed structures.", "known_errors": ["Against 9 binding energies of H, O and small molecules on Ru, Rh and Ir, derived from measurements, the mean absolute error was 0.33 eV (29% of the mean size) in rev-vdW-DF2, 0.49 (43%) in r²SCAN+rVV10, 0.33 (29%) in optB88-vdW and 0.29 (25%) in RPBE. In rev-vdW-DF2, all of them were too strong. RPBE's error is mostly that of NH₃ and two alkanes, which it binds too weakly or not at all. In rev-vdW-DF2, 7 differences between them of over 0.2 eV (0.61 on average) were 25% off, and 100% had the right sign. So rev-vdW-DF2 missed our pass mark (0.2 eV and 25%, with differences under 50% off and 85% right in sign). Trends between faces are barely tested. No measured case had a halogen, a precursor or a large ligand, or was on Mo or a compound.", "In all 26 whole reactions that were checked against tabulated enthalpies (of metal halides, carbonyls and RuO₄), all four methods put the way from the gaseous precursor to the film too far uphill, by a mean 1.6 to 1.9 eV a molecule (47% to 57% of the mean size). Their spread doesn't show this error, and how it's shared among the steps is unknown.", "A random 75 early fragments were searched again, about three times as hard and from another seed. In rev-vdW-DF2 that found a state over 0.1 eV lower (3% of a mean formation energy) in 6 of them, by at most 0.8 eV. The larger ones among them had had about 50 to 65 starts on PET-MAD, where later ones have 112."], "first_starts_that_became_something_else_on_PET-MAD": {"Al(CH3CH(CH2)CH3)* + CH3*": 1, "Al(CH3)* + CH3CH(CH2)CH3*": 1}, "formation_energy_eV": {"reaction": "Al(solid) + 5 CH4(g) → Al(CH3CH(CH2)CH3)(CH3)* + 4 H2(g)", "rev-vdW-DF2": 2.46, "r²SCAN+rVV10": 2.72, "optB88-vdW": 2.34, "RPBE": 3.92, "range": "1.58 eV, 55% of their mean size (0.38 eV without RPBE)", "signs": "agree"}, "in_rev-vdW-DF2": {"bonded": "Al to 3 Al and 1 Ta; C to 1 Al", "bonds_to_the_slab_Å": {"Al1–Al(s)": [2.61, 2.91, 3.08], "Al1–Ta(s)": [2.69], "C15–Al(s)": [2.21]}, "own_bonds_Å": {"Al1–C2": 1.99, "C2–C5": 1.53, "C5–C7": 1.53, "C5–C11": 1.53, "Al1–C15": 2.2}, "bader_charge_e": -0.34, "bader_charges_e": {"Al1": 1.26, "C2": -0.66, "C5": 0.08, "C7": 0.03, "C11": 0.01, "C15": -0.89}, "work_function_eV": {"clean": 4.01, "with_it": 3.69}, "d_band_centre_of_the_bonded_atoms_when_clean_eV": 0.47, "largest_move_of_a_slab_atom_Å": 0.17, "wavenumbers_cm-1": "30 48 59 87 97 109 151 179 213 218 238 271 276 352 374 389 429 554 602 619 645 808 890 935 942 989 1043 1137 1160 1172 1202 1273 1279 1344 1362 1381 1386 1390 1421 1434 1445 1447 2657 2881 2895 2908 2926 2936 2951 2968 2979 2984 2991 3002", "poses_and_their_eV_above_it_on_the_structures_mesh": [["Al to 3 Al and 1 Ta; C to 1 Al", 0.0], ["Al to 3 Al and 1 Ta; C to 1 Al", 0.02], ["Al to 4 Al and 1 Ta", 0.02]], "structure_Å": "Al1 0.00 0.00 1.44; C2 -0.36 -0.94 3.16; H3 -0.44 -0.20 3.99; H4 0.57 -1.51 3.37; C5 -1.56 -1.88 3.19; H6 -1.56 -2.49 2.25; C7 -1.50 -2.89 4.34; H8 -0.58 -3.49 4.29; H9 -1.51 -2.37 5.31; H10 -2.37 -3.57 4.32; C11 -2.88 -1.09 3.22; H12 -3.75 -1.76 3.18; H13 -2.95 -0.40 2.36; H14 -2.94 -0.49 4.14; C15 1.10 1.69 2.32; H16 0.24 1.86 3.00; H17 1.86 1.11 2.86; H18 1.54 2.70 2.20; Ta(s) -0.27 -0.29 -1.22; Al(s) -1.67 1.87 -0.03; Al(s) 1.12 -2.47 -0.02; Al(s) 1.16 1.94 0.13"}, "run_times": ["a search for a fragment's poses with the learned potential PET-MAD (102 atoms): 974 s on 16 vCPUs (AMD EPYC).", "relaxations with a learned potential, and not DFT (102 atoms): 42 s on one shared H100.", "rev-vdW-DF2 relaxation of a slab, 6 runs (84 to 102 atoms): 35 to 703 s each on 16 vCPUs (AMD EPYC, Intel Xeon).", "rev-vdW-DF2 single point on a slab, with a search for lower electronic states, 3 runs (84 to 102 atoms): 17 to 286 s each on 16 vCPUs (AMD EPYC).", "r²SCAN+rVV10 single point on a slab, with a search for lower electronic states, 2 runs (84 to 102 atoms): 101 to 280 s each on 16 vCPUs (AMD EPYC, Intel Xeon).", "optB88-vdW single point on a slab, with a search for lower electronic states, 2 runs (84 to 102 atoms): 38 to 120 s each on 16 vCPUs (AMD EPYC, Intel Xeon).", "RPBE single point on a slab, with a search for lower electronic states, 2 runs (84 to 102 atoms): 43 to 44 s each on 16 vCPUs (AMD EPYC).", "rev-vdW-DF2 force constants of an adsorbate by finite differences in the DFT code, 3 runs (102 atoms): 677 to 1,048 s each on 16 vCPUs (AMD EPYC, Intel Xeon)."]}